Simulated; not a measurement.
{"material": "monolayer MoSSe (S side down) on Pd(110)", "family": "contacts to monolayer semiconductors", "design": {"channel": "S-down-MoSSe", "contact": "Pd", "face": "(110)"}, "system": "monolayer MoSSe (S side down) on Pd(110)", "channel": "MoSSe (S side down)", "contact": "Pd", "contact_structure": "fcc", "contact_face": "(110)", "method": "One unstrained sheet on a slab of the contact, relaxed in r²SCAN+rVV10 by our DFT code, with 0.1 eV of Gaussian smearing, from a structure that the learned potential PET-MAD had chosen and relaxed. The Fermi level and the electrostatic potential are from r²SCAN+rVV10 single points in our DFT code. The work of separation is from r²SCAN+rVV10 single points on the whole and its two parts, in our DFT code. The free sheet's HSE06 band edges, from our DFT code, with corrections for spin–orbit coupling and the k-mesh from r²SCAN+rVV10 in VASP 6.6.1 (our patched build), are placed by the electrostatic potential at the sheet's innermost atoms. The values are the cells' weighted mean. The sheet can shift the work function even of this contact's underside, so that is taken from a single point on each bare slab, with the contact's atoms left in place, in r²SCAN+rVV10 in our DFT code. The change in the vacuum level is counted from that bare underside too, so it includes any change that the sheet makes by moving the contact's top atoms.", "check_against_measurements": {"summary": "Against published spectra of 18 monolayers on clean conductors (such as those of Bruix et al.), hole barriers were 0.20 eV off (root mean square, and 0.64 at worst), and the change from one channel to another 0.13 eV off, while three monolayer transistors' electron barriers (Xing et al. and Liu et al.) were 0.16 to 0.63 eV under the calculated ones. The change from one contact to another is much less sure: in those spectra it was 0.23 eV off, no better than predicting no change (0.20), and in devices, mostly of thicker flakes that were calculated as one sheet, it was 0.34 eV off against 0.42, a gain that rests on one laboratory's series, with only 5 of 14 large calculated changes measured at half their size or more. One more measured contact gave no result, as its relaxation didn't settle. A later comparison, with one spectrum each of MoSSe, WSSe, PtTe₂, phosphorene, arsenene and PbI₂ (such as that of Sakano et al.), was worse: their hole barriers were 0.38 eV off (0.73 for phosphorene), and a change of channel 0.41 eV, against 0.73 for predicting none. Beyond those, only the dichalcogenides of Mo and W, PtSe₂, InSe and GaSe were compared. The other properties, the metallic compounds and most of the other contacts weren't.", "properties": {"electron barrier": {"bar": "missed, with an error of 0.23 eV in a change of contact in spectra, against 0.20 for predicting no change, though it met the bar in devices and, over all the spectra, for a change of channel", "least_change_taken_as_resolved": "0.45 eV"}, "hole barrier": {"bar": "missed, with an error of 0.23 eV in a change of contact in spectra, against 0.20 for predicting no change, though it met the bar in devices and, over all the spectra, for a change of channel", "least_change_taken_as_resolved": "0.45 eV"}}, "failed": {"a barrier's change between two contacts, against spectra": "an error in a change of 0.23 eV, against a bar of 0.40 and 0.20 for predicting no change, though it beat that against devices"}}, "limits": "This is an ideal, clean and static contact to an undoped sheet, unlike a metal that is evaporated straight onto one. The free sheet's edges are moved rigidly, which leaves out the contact's screening of the gap and the mixing of their states. Barriers read from transistors can be far lower. Only pure Fe, Co and Ni have spin, and no charge density wave is looked for, though a contact's free top layer can relax into one. A thin slab's work function and the change in its vacuum level swing with its thickness, and the sheet can settle differently on each slab. Here the two slabs' changes are 0.15 eV apart (3.1% of the work function).", "notes": ["its edges are moved with the potential at its middle, so once carriers enter a band that lies on one side, the barriers can be off by about 0.3 eV"], "caution": "Some of these results are doubtful; see the notes after them.", "definitions": "The electron barrier is the sheet's conduction edge less the Fermi level, and the hole barrier the Fermi level less its valence edge. The spacing is between the two facing planes of atoms. The work of separation parts the two without letting either relax.", "free_sheet": {"structure": "Janus 2H", "lattice_A": [3.237, 3.237], "ionisation_energy_eV": 6.376, "electron_affinity_eV": 4.429}, "values": {"electron_barrier_eV": 0.781, "hole_barrier_eV": 1.166, "work_function_of_slab_underside_eV": 4.894, "vacuum_level_change_on_adding_sheet_eV": -0.466, "rigid_work_of_separation_J_per_m2": 1.683, "spacing_between_outer_planes_A": 2.133}, "cells": [{"contact_thickness": "6 planes", "contact_strains": [0.0192, -0.0291], "area_A2": 63.51, "weight": 0.5, "values": {"electron_barrier_eV": 0.792, "hole_barrier_eV": 1.155, "work_function_of_slab_underside_eV": 4.827, "vacuum_level_change_on_adding_sheet_eV": -0.389, "rigid_work_of_separation_J_per_m2": 1.721, "spacing_between_outer_planes_A": 2.136}, "largest_force_eV_per_A": 0.01, "structure_from_learned_potential": {"cell_A": [[0.0, 5.606, 0.0], [-11.328, -2.803, 0.0], [0.0, 0.0, 26.312]], "symbols": ["Mo", "S", "Se", "Mo", "S", "Se", "Mo", "S", "Se", "Mo", "S", "Se", "Mo", "S", "Se", "Mo", "S", "Se", "Mo", "S", "Se", "Pd", "Pd", "Pd", "Pd", "Pd", "Pd", "Pd", "Pd", "Pd", "Pd", "Pd", "Pd", "Pd", "Pd", "Pd", "Pd", "Pd", "Pd", "Pd", "Pd", "Pd", "Pd", "Pd", "Pd", "Pd", "Pd", "Pd", "Pd", "Pd", "Pd", "Pd", "Pd", "Pd", "Pd", "Pd", "Pd"], "positions_A": [[-9.73, 3.756, 17.615], [-9.758, 5.597, 16.053], [-9.731, 5.613, 19.311], [-6.488, 3.75, 17.61], [-6.528, 5.609, 16.076], [-6.5, 5.616, 19.296], [-8.126, 6.545, 17.618], [-8.101, 8.415, 16.101], [-8.107, 8.421, 19.295], [-3.248, 3.742, 17.618], [-3.269, 5.612, 16.103], [-3.265, 5.617, 19.296], [-4.886, 6.552, 17.61], [-4.843, 8.41, 16.076], [-4.873, 8.419, 19.296], [-0.023, 3.737, 17.631], [-0.022, 5.611, 16.12], [-0.022, 5.62, 19.301], [-1.643, 6.559, 17.615], [-1.614, 8.398, 16.051], [-1.642, 8.416, 19.312], [0.0, 0.006, 13.865], [-3.732, 0.0, 13.876], [-7.505, -0.0, 13.951], [-0.009, 2.812, 14.064], [-3.819, 2.804, 13.964], [-7.598, 2.802, 13.879], [-9.452, 1.376, 12.547], [-1.879, 4.18, 12.546], [-5.662, 4.201, 12.539], [-9.45, -1.375, 12.552], [-1.881, 1.428, 12.551], [-5.664, 1.402, 12.539], [-7.552, 0.0, 11.168], [0.0, 2.803, 11.168], [-3.776, 2.803, 11.168], [-7.552, 2.803, 11.168], [0.0, 0.0, 11.168], [-3.776, 0.0, 11.168], [-5.664, -1.402, 9.741], [-9.44, -1.402, 9.741], [-1.888, 1.402, 9.741], [-5.664, 1.402, 9.741], [-9.44, 1.402, 9.741], [-1.888, 4.204, 9.741], [-3.776, 2.803, 8.308], [-7.552, 2.803, 8.308], [0.0, 0.0, 8.308], [-3.776, 0.0, 8.308], [-7.552, 0.0, 8.308], [0.0, 2.803, 8.308], [-1.888, 1.402, 7.0], [-5.664, 1.402, 7.0], [-9.44, 1.402, 7.0], [-1.888, 4.204, 7.0], [-5.664, -1.402, 7.0], [-9.44, -1.402, 7.0]]}, "structure_after_dft": {"cell_A": [[0.0, 5.606, 0.0], [-11.328, -2.803, 0.0], [0.0, 0.0, 26.312]], "symbols": ["Mo", "S", "Se", "Mo", "S", "Se", "Mo", "S", "Se", "Mo", "S", "Se", "Mo", "S", "Se", "Mo", "S", "Se", "Mo", "S", "Se", "Pd", "Pd", "Pd", "Pd", "Pd", "Pd", "Pd", "Pd", "Pd", "Pd", "Pd", "Pd", "Pd", "Pd", "Pd", "Pd", "Pd", "Pd", "Pd", "Pd", "Pd", "Pd", "Pd", "Pd", "Pd", "Pd", "Pd", "Pd", "Pd", "Pd", "Pd", "Pd", "Pd", "Pd", "Pd", "Pd"], "positions_A": [[-9.722, 3.761, 17.592], [-9.752, 5.598, 16.026], [-9.732, 5.619, 19.29], [-6.478, 3.754, 17.589], [-6.525, 5.609, 16.047], [-6.502, 5.622, 19.279], [-8.126, 6.549, 17.592], [-8.091, 8.421, 16.072], [-8.099, 8.424, 19.278], [-3.239, 3.746, 17.593], [-3.271, 5.618, 16.073], [-3.265, 5.622, 19.278], [-4.887, 6.558, 17.588], [-4.839, 8.412, 16.046], [-4.863, 8.424, 19.28], [-0.019, 3.74, 17.597], [-0.017, 5.622, 16.089], [-0.018, 5.621, 19.28], [-1.642, 6.565, 17.592], [-1.615, 8.401, 16.025], [-1.633, 8.422, 19.29], [-0.003, -0.005, 13.85], [-3.731, -0.006, 13.863], [-7.508, -0.001, 13.94], [0.001, 2.812, 14.043], [-3.817, 2.801, 13.948], [-7.6, 2.797, 13.866], [-9.452, 1.375, 12.548], [-1.877, 4.177, 12.548], [-5.662, 4.205, 12.546], [-9.451, -1.372, 12.557], [-1.879, 1.432, 12.557], [-5.665, 1.405, 12.546], [-7.552, 0.0, 11.156], [0.0, 2.803, 11.156], [-3.776, 2.803, 11.156], [-7.552, 2.803, 11.156], [0.0, 0.0, 11.156], [-3.776, 0.0, 11.156], [-5.664, -1.402, 9.766], [-9.44, -1.402, 9.766], [-1.888, 1.402, 9.766], [-5.664, 1.402, 9.766], [-9.44, 1.402, 9.766], [-1.888, 4.204, 9.766], [-3.776, 2.803, 8.336], [-7.552, 2.803, 8.336], [0.0, 0.0, 8.336], [-3.776, 0.0, 8.336], [-7.552, 0.0, 8.336], [0.0, 2.803, 8.336], [-1.888, 1.402, 7.044], [-5.664, 1.402, 7.044], [-9.44, 1.402, 7.044], [-1.888, 4.204, 7.044], [-5.664, -1.402, 7.044], [-9.44, -1.402, 7.044]]}}, {"contact_thickness": "7 planes", "contact_strains": [0.0192, -0.0291], "area_A2": 63.51, "weight": 0.5, "values": {"electron_barrier_eV": 0.77, "hole_barrier_eV": 1.177, "work_function_of_slab_underside_eV": 4.961, "vacuum_level_change_on_adding_sheet_eV": -0.543, "rigid_work_of_separation_J_per_m2": 1.645, "spacing_between_outer_planes_A": 2.13}, "largest_force_eV_per_A": 0.013, "structure_from_learned_potential": {"cell_A": [[0.0, 5.606, 0.0], [-11.328, -2.803, 0.0], [0.0, 0.0, 27.719]], "symbols": ["Mo", "S", "Se", "Mo", "S", "Se", "Mo", "S", "Se", "Mo", "S", "Se", "Mo", "S", "Se", "Mo", "S", "Se", "Mo", "S", "Se", "Pd", "Pd", "Pd", "Pd", "Pd", "Pd", "Pd", "Pd", "Pd", "Pd", "Pd", "Pd", "Pd", "Pd", "Pd", "Pd", "Pd", "Pd", "Pd", "Pd", "Pd", "Pd", "Pd", "Pd", "Pd", "Pd", "Pd", "Pd", "Pd", "Pd", "Pd", "Pd", "Pd", "Pd", "Pd", "Pd", "Pd", "Pd", "Pd", "Pd", "Pd", "Pd"], "positions_A": [[-9.729, 3.756, 19.023], [-9.757, 5.597, 17.461], [-9.73, 5.613, 20.719], [-6.487, 3.75, 19.016], [-6.527, 5.608, 17.483], [-6.499, 5.616, 20.704], [-8.126, 6.545, 19.025], [-8.102, 8.415, 17.509], [-8.107, 8.42, 20.703], [-3.247, 3.741, 19.026], [-3.268, 5.612, 17.51], [-3.265, 5.617, 20.703], [-4.886, 6.552, 19.017], [-4.844, 8.41, 17.483], [-4.873, 8.419, 20.703], [-0.023, 3.736, 19.04], [-0.022, 5.61, 17.53], [-0.021, 5.619, 20.71], [-1.643, 6.558, 19.024], [-1.614, 8.398, 17.459], [-1.642, 8.416, 20.72], [0.0, 0.007, 15.272], [-3.734, -0.001, 15.282], [-7.511, -0.002, 15.358], [-0.008, 2.814, 15.471], [-3.813, 2.803, 15.371], [-7.596, 2.801, 15.285], [-9.453, 1.377, 13.961], [-1.878, 4.18, 13.959], [-5.662, 4.2, 13.954], [-9.45, -1.375, 13.966], [-1.88, 1.429, 13.965], [-5.664, 1.401, 13.954], [-7.552, 0.0, 12.566], [0.0, 2.803, 12.566], [-3.776, 2.803, 12.566], [-7.552, 2.803, 12.566], [0.0, 0.0, 12.566], [-3.776, 0.0, 12.566], [-5.664, -1.402, 11.158], [-9.44, -1.402, 11.158], [-1.888, 1.402, 11.158], [-5.664, 1.402, 11.158], [-9.44, 1.402, 11.158], [-1.888, 4.204, 11.158], [-3.776, 2.803, 9.748], [-7.552, 2.803, 9.748], [0.0, 0.0, 9.748], [-3.776, 0.0, 9.748], [-7.552, 0.0, 9.748], [0.0, 2.803, 9.748], [-1.888, 1.402, 8.312], [-5.664, 1.402, 8.312], [-9.44, 1.402, 8.312], [-1.888, 4.204, 8.312], [-5.664, -1.402, 8.312], [-9.44, -1.402, 8.312], [0.0, 0.0, 7.0], [-3.776, 0.0, 7.0], [-7.552, 0.0, 7.0], [0.0, 2.803, 7.0], [-3.776, 2.803, 7.0], [-7.552, 2.803, 7.0]]}, "structure_after_dft": {"cell_A": [[0.0, 5.606, 0.0], [-11.328, -2.803, 0.0], [0.0, 0.0, 27.719]], "symbols": ["Mo", "S", "Se", "Mo", "S", "Se", "Mo", "S", "Se", "Mo", "S", "Se", "Mo", "S", "Se", "Mo", "S", "Se", "Mo", "S", "Se", "Pd", "Pd", "Pd", "Pd", "Pd", "Pd", "Pd", "Pd", "Pd", "Pd", "Pd", "Pd", "Pd", "Pd", "Pd", "Pd", "Pd", "Pd", "Pd", "Pd", "Pd", "Pd", "Pd", "Pd", "Pd", "Pd", "Pd", "Pd", "Pd", "Pd", "Pd", "Pd", "Pd", "Pd", "Pd", "Pd", "Pd", "Pd", "Pd", "Pd", "Pd", "Pd"], "positions_A": [[-9.722, 3.761, 18.991], [-9.752, 5.599, 17.426], [-9.733, 5.618, 20.69], [-6.477, 3.755, 18.99], [-6.526, 5.611, 17.449], [-6.502, 5.622, 20.681], [-8.126, 6.549, 18.994], [-8.09, 8.422, 17.474], [-8.1, 8.425, 20.679], [-3.239, 3.746, 18.994], [-3.274, 5.62, 17.475], [-3.264, 5.622, 20.679], [-4.887, 6.558, 18.989], [-4.839, 8.413, 17.447], [-4.862, 8.425, 20.681], [-0.019, 3.74, 18.997], [-0.017, 5.623, 17.488], [-0.018, 5.621, 20.679], [-1.642, 6.564, 18.991], [-1.616, 8.402, 17.425], [-1.633, 8.421, 20.69], [-0.003, -0.004, 15.253], [-3.731, -0.007, 15.268], [-7.512, -0.002, 15.348], [0.0, 2.812, 15.451], [-3.812, 2.803, 15.357], [-7.6, 2.798, 15.271], [-9.451, 1.376, 13.946], [-1.878, 4.178, 13.945], [-5.662, 4.206, 13.945], [-9.45, -1.371, 13.955], [-1.879, 1.433, 13.956], [-5.664, 1.406, 13.947], [-7.552, 0.0, 12.56], [0.0, 2.803, 12.56], [-3.776, 2.803, 12.56], [-7.552, 2.803, 12.56], [0.0, 0.0, 12.56], [-3.776, 0.0, 12.56], [-5.664, -1.402, 11.164], [-9.44, -1.402, 11.164], [-1.888, 1.402, 11.164], [-5.664, 1.402, 11.164], [-9.44, 1.402, 11.164], [-1.888, 4.204, 11.164], [-3.776, 2.803, 9.772], [-7.552, 2.803, 9.772], [0.0, 0.0, 9.772], [-3.776, 0.0, 9.772], [-7.552, 0.0, 9.772], [0.0, 2.803, 9.772], [-1.888, 1.402, 8.348], [-5.664, 1.402, 8.348], [-9.44, 1.402, 8.348], [-1.888, 4.204, 8.348], [-5.664, -1.402, 8.348], [-9.44, -1.402, 8.348], [0.0, 0.0, 7.056], [-3.776, 0.0, 7.056], [-7.552, 0.0, 7.056], [0.0, 2.803, 7.056], [-3.776, 2.803, 7.056], [-7.552, 2.803, 7.056]]}}], "notes_on_the_results": {"notes": ["the sheet is polar, so its ionisation energy and affinity are those of the side that faces the contact; on the free sheet's far side the vacuum level differs from that side's by −0.74 eV, in r²SCAN+rVV10", "the sheet is chemically bound, by over 1 J/m², so mixed states may lie in its gap, and the barriers only say where the free sheet's edges would lie"]}, "run_times": ["starting structure from the learned potential PET-MAD, 2 runs (57 to 63 atoms): 46 to 58 s each on 16 vCPUs (AMD EPYC).", "r²SCAN+rVV10 relaxation in our DFT code, 2 runs (57 to 63 atoms): 425 to 1,303 s each on 16 vCPUs (AMD EPYC, Intel Xeon).", "r²SCAN+rVV10 single point in our DFT code, 2 runs (57 to 63 atoms): 177 to 261 s each on 16 vCPUs (AMD EPYC, Intel Xeon).", "r²SCAN+rVV10 single points on the whole and its two parts in our DFT code, 2 runs (57 to 63 atoms): 186 to 196 s each on 16 vCPUs (AMD EPYC).", "single point in r²SCAN+rVV10, in our DFT code, 2 runs (36 to 42 atoms): 85 to 258 s each on 8 vCPUs (AMD EPYC, Intel Xeon)."]}